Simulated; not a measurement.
{"material": "amorphous Si₆₅Al₃₀Y₅ oxynitride with 55% N", "nominal_atomic_percent": {"Al": 12.34, "N": 32.38, "O": 26.49, "Si": 26.73, "Y": 2.06}, "how_its_cells_were_made": "The learned potential PET-MAD-S 1.6 cooled 6 melts of about 100 atoms (starting temperature 3700 to 4200 K) at 82 to 93 K/ps, with its pressure corrected to DFT's, to 45% of their starting temperature, and then to 300 K in a few ps. VASP, in r²SCAN+rVV10 without spin, then relaxed each glass's atoms and volume at 0 K. Springs kept the hot anions from pairing. So fast a quench leaves more disorder than a real glass has, and the composition may really crystallise or unmix.", "cell": "Number 6 of 6. One cell's values scatter about the glass's.", "atoms_in_the_cell": {"Al": 13, "N": 33, "O": 27, "Si": 27, "Y": 2}, "structure": {"method": "A learned potential's quench, last relaxed in r²SCAN+rVV10 by our DFT code.", "cubic_cell_side_angstrom": 10.696, "positions_angstrom": {"Al": [[7.39, 2.32, 4.94], [0.22, 0.84, 8.42], [4.7, 3.6, 3.56], [3.73, 1.87, 1.43], [5.59, 4.71, 6.21], [9.37, 9.47, 3.16], [6.62, 10.59, 6.91], [5.52, 6.35, 9.1], [8.04, 6.63, 3.63], [0.12, 6.24, 3.7], [5.19, 0.85, 8.96], [8.93, 7.74, 0.75], [9.45, 0.71, 5.58]], "N": [[4.09, 7.52, 2.96], [0.9, 5.42, 2.14], [2.87, 8.15, 8.28], [0.08, 1.53, 6.68], [1.09, 10.11, 7.84], [2.81, 3.93, 3.56], [9.84, 0.14, 9.9], [3.85, 10.34, 8.86], [4.26, 5.5, 5.05], [1.77, 6.62, 4.45], [10.34, 6.8, 0.12], [5.52, 9.04, 6.72], [5.35, 8.12, 9.32], [0.76, 0.37, 1.7], [7.55, 0.96, 0.97], [9.94, 4.19, 7.38], [2.24, 2.93, 1.11], [9.32, 2.86, 5.08], [7.68, 0.7, 5.75], [2.14, 9.41, 3.93], [4.23, 3.65, 7.08], [5.53, 9.73, 0.84], [6.86, 10.57, 9.01], [5.21, 2.4, 2.24], [0.87, 6.03, 8.45], [6.98, 3.89, 0.73], [9.51, 7.75, 3.95], [7.77, 2.86, 3.14], [5.66, 3.03, 5.08], [10.66, 3.04, 2.71], [1.16, 4.47, 5.83], [6.52, 6.94, 4.64], [7.85, 9.11, 0.15]], "O": [[1.69, 7.88, 1.94], [3.35, 0.18, 1.83], [1.58, 9.48, 10.45], [9.97, 9.08, 1.46], [9.77, 0.45, 3.7], [7.74, 3.06, 8.94], [9.24, 5.22, 3.73], [5.32, 2.19, 10.03], [5.51, 1.3, 7.29], [2.78, 3.75, 9.46], [7.79, 6.54, 1.8], [10.27, 6.82, 6.27], [3.74, 5.86, 8.58], [5.95, 6.42, 7.27], [0.25, 4.16, 10.26], [8.75, 5.49, 9.11], [7.3, 4.42, 6.79], [3.46, 1.29, 5.75], [5.53, 4.5, 9.18], [7.62, 9.55, 2.91], [5.73, 6.28, 0.23], [1.58, 1.22, 3.79], [2.35, 6.65, 10.58], [8.04, 8.11, 6.44], [5.69, 5.26, 2.76], [10.06, 9.64, 5.72], [1.19, 1.79, 9.5]], "Si": [[4.45, 8.88, 8.08], [6.47, 3.35, 9.91], [5.03, 6.48, 3.87], [1.53, 3.11, 10.28], [2.23, 9.67, 8.88], [1.11, 6.63, 1.03], [0.18, 10.15, 0.42], [2.55, 5.09, 4.8], [10.34, 5.55, 9.64], [9.25, 3.54, 3.55], [6.99, 10.09, 1.56], [10.58, 3.14, 6.19], [6.86, 2.44, 1.8], [0.18, 1.39, 2.9], [2.49, 7.83, 3.5], [6.46, 7.65, 6.24], [2.34, 6.7, 8.91], [9.5, 8.13, 5.69], [2.08, 10.63, 2.8], [8.37, 4.28, 7.97], [4.62, 2.24, 6.23], [6.3, 9.23, 10.08], [6.54, 5.44, 1.33], [0.29, 5.5, 6.93], [3.95, 4.22, 8.55], [1.55, 3.86, 2.38], [8.2, 0.11, 10.2]], "Y": [[3.79, 8.45, 0.88], [1.79, 0.0, 5.85]]}}, "density": {"method": "The volume that VASP's r²SCAN+rVV10 gave after the learned potential's quench.", "known_error": "It was 4% from the measured density (root mean square) in 45 oxide glasses and dense films.", "g_per_cm3": 2.96}, "thermal_conductivity": {"method": "Calculated by the harmonic theory of Allen and Feldman, in r²SCAN+rVV10 without spin, by our plane-wave PAW DFT code. That relaxed the cell's atoms again at its volume, to 0.003 eV/Å, and found its force constants by perturbation theory, at 500 eV and Γ. They were interpolated to 4×4×4 wavevectors, with the long-ranged forces of the Born charges. A mode's diffusivity sums its couplings to the others by the heat flux, and we gave that sum's delta function a Gaussian's standard deviation of 1.6 meV, which is four spacings of the lower half of the modes. The modes have Bose–Einstein statistics, and the structure is frozen at every temperature. Anharmonicity, the long free paths of sound waves, any electrons' heat and a film's interfaces are left out.", "known_error": "It usually reads low, and it failed its check on films. For about 55 bulk oxide glasses at room temperature, it gave a median 0.8 of the measured value, and 0.65 to 1.1 for eight in ten. About a quarter of those were measured as diffusivities, which we multiplied by our own heat capacities. For 19 oxide and nitride films the median was 0.8 too, but that range was 0.5 to 1.6, and it predicted the changes between one laboratory's films no better than assuming none. In–Zn and In–Ga–Zn oxides read 0.45 to 0.75, and no oxide of Hf or Zr could be checked. Other temperatures are nearly unchecked, and the cold values can be much lower still, as Si₃N₄'s was at 100 K.", "at_300_k_w_per_m_k": 1.16, "along_x_y_and_z_at_300_k_w_per_m_k": [1.23, 1.13, 1.12], "by_temperature_w_per_m_k": {"100 K": 0.462, "150 K": 0.718, "200 K": 0.911, "250 K": 1.05, "300 K": 1.16, "400 K": 1.3, "500 K": 1.39, "600 K": 1.45}}, "dielectric_response": {"method": "Perturbation theory in r²SCAN+rVV10 by our DFT code, on a shifted 2×2×2 mesh, with the ions' part from the harmonic modes at Γ. One soft mode can dominate that part in a cell.", "known_error": "These weren't themselves checked against measurements. In 356 oxide cells both constants were a median 2% above those of a method in VASP, whose static constant erred by about 25% against measured oxides. That one was 1.6 to 1.8 times too high for five of nine films with much La or Zr, and only 0.4 to 0.6 of the four highest measured constants, those of Nb₂O₅, SrTa₂O₆, LaLuO₃ and a bismuth borate.", "electronic_dielectric_constant": 3.39, "static_dielectric_constant": 8.67, "mean_born_charges_e": {"Al": 2.78, "N": -2.29, "O": -1.98, "Si": 3.16, "Y": 3.71}}, "run_times": ["r²SCAN+rVV10 relaxation, perturbation theory with a field and Allen–Feldman sums in our DFT code (102 atoms): 402 s on 16 vCPUs (AMD EPYC)."]}